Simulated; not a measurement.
{"formula": "CaAl2Te4", "space_group": "P4/nbm", "property": "point defect", "of": {"defect": "interstitial H"}, "method": {"name": "HSE06 supercell at one k-point, with the atoms held where r²SCAN+rVV10 left them after a search in PBEsol, and corrected for its size", "program": "VASP 6.6.1, with our DFT code for the band gap and the permittivities, and pydefect 0.10.1 for the correction", "known_error": "Hydrogen's levels were 0.09 eV from measured ones on average in eight semiconductors."}, "notes": ["Charges from +1 to −1 were calculated, in a supercell of 56 atoms whose images lie 13.2 Å apart. There, at one mean-value k-point, away from Γ, VASP relaxed nine defect structures with PBEsol, and then, with r²SCAN+rVV10, the best at each charge that the defect held. A relaxation stops, often at its first step in the second functional, once it is predicted to gain under 4 meV more in the first or 8 meV in the second, and that gain is counted. One that runs out of steps may have up to 50 meV left. The size correction (after Kumagai and Oba) uses a static permittivity of 12.2 to 12.9 by axis.", "Only its likeliest places were calculated, so a lower one may have been missed. Only the nearest neighbours are listed, so longer bonds may be left out.", "The remaining notes are on the crystal's structure and ground state.", "The gap in r²SCAN+rVV10 is typically 20 to 30% too narrow, by our tests.", "With spin–orbit coupling a gap in r²SCAN+rVV10 is usually too narrow, so it needn't be nearer the real one than the gap without."], "values": {"host_band_gap_eV": 1.98, "stable_charges": [1, -1], "transition_levels": [{"charges": "+1/-1", "above_valence_band_eV": 1.26, "below_conduction_band_eV": 0.72}]}, "structure": {"origin_choice": 2, "cell": {"a": 8.08, "c": 6.703}, "sites": [["Ca", "2a", 0.25, 0.25, 0], ["Al", "2c", 0.75, 0.25, 0], ["Al", "2d", 0.75, 0.25, 0.5], ["Te", "8m", 0.0725, 0.9275, 0.2474]], "relaxed_in": "r²SCAN+rVV10", "starting_structure": "a calculated one, made by putting other elements into a structure from the Materials Project or the Crystallography Open Database and relaxing it with the learned potential PET-OMat"}, "ground_state": {"method": "r²SCAN+rVV10", "program": "our DFT code", "energy_above_hull_meV_per_atom": 7, "magnetic_order": "none"}, "notes_on_the_results": {"notes": ["VASP then ran HSE06 on three of the defect's structures and on the perfect cell, with the atoms held. Those are the states that were stable in r²SCAN or might become so, and the hybrid hasn't tested any other charge. The valence-band top is the perfect cell's highest level, moved by r²SCAN's step from its k-point to the true top, and the gap of 2.0 eV is HSE06's by our DFT code. These values leave out spin–orbit coupling, which narrows the ground state's gap by 0.12 eV.", "As the Fermi level rises through the gap, the defect's charge goes from +1 to −1. (+1/−1) lies 1.26 eV above the valence-band top and 0.72 eV below the conduction-band bottom. It takes more than one electron at once (negative U), and there the charge 0 lies 0.69 eV higher by a hydrogen-like estimate.", "Counting from the valence-band top, the study from r²SCAN+rVV10's energies, in the same gap, has (+1/−1) at 1.20 eV.", "At a charge of +1, it has 1 Te at 1.72 Å. At a charge of −1, it has 2 Ca at 2.18 Å, and 2 Ca atoms have moved 1.2 Å towards it."]}, "run_times": {"this_property": ["Our DFT code, r²SCAN single point, 2 runs (14 atoms): 10 s (24 k-points) and 15 s (96 k-points) on 4 vCPUs (AMD EPYC).", "Our DFT code, r²SCAN single point with band energies (14 atoms, 24 k-points, bands at 53 k-points): 12 s on 16 vCPUs (AMD EPYC).", "Our DFT code, r²SCAN single point with band energies (14 atoms, 24 k-points, bands at 28 k-points): 20 s on 4 vCPUs (AMD EPYC).", "Our DFT code, HSE06 single point with band energies (14 atoms, 36 k-points, bands at 1 k-point): 53 s on 16 vCPUs (AMD EPYC).", "Our DFT code, r²SCAN single point with band energies (14 atoms, 54 k-points, bands at 4 k-points): 14 s on 4 vCPUs (Intel Xeon).", "Our DFT code, r²SCAN DFPT Γ-point phonons, permittivity and Born charges with their ground state (14 atoms, 36 k-points, further k-points of its own for the field's response): 1.8 min on 16 vCPUs (Intel Xeon).", "pydefect, finite-size charge corrections, 11 runs: 2 to 4 s each on 4 vCPUs, summing to 31 s.", "Its runs, timed or not, include those on the perfect crystal, and the semilocal search for the defect's structures."]}}